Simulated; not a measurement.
{"series": "Wurtzites with 6 Y on cation sites, in a cell of 48 formula units, stress-free", "what_changes": "the host", "about": "These values are gathered from the members' own records, and the series may have further members that aren't given here. A pair of members is compared in the methods that have both. The methods disagree on it if two put it in opposite orders, each by more than any stated margin, and it's otherwise too close to tell if one is within that margin. Signs are counted likewise. A percentage is null where the mean size is within the margin. Agreement between methods doesn't show that they're right.", "quantities": [{"quantity": "the rock salt phase's energy over the wurtzite phase's, in meV per formula unit", "methods_and_checks": ["DFT, from structures that the learned potential PET-MAD proposed. Each semilocal functional has its own relaxations, and any other method is a single point on those of r²SCAN+rVV10. Rock salt's cations are always quasi-random. The nearest checks against measurements follow, for r²SCAN+rVV10. The dopant's share past which rock salt is lower than wurtzite, against where it first appears in films: 33% off on 4 values (mark 25%). This missed our marks. It's 49% against 35 to 40% in AlScN, 37% against 58% in ZnMgO, and 19% against 30% in AlCrN."], "members": [{"member": "Al0.75Sc0.25N", "r²SCAN+rVV10": 178.6, "r²SCAN": 221.3, "PBEsol": 102.1, "LDA": 85.5, "HSE06": 188.3}, {"member": "Al0.67Sc0.33N", "r²SCAN+rVV10": 133.1, "r²SCAN": 175.5, "PBEsol": 64.6, "LDA": 47.0, "HSE06": 146.1}, {"member": "Al0.83Sc0.17N", "r²SCAN+rVV10": 225.4, "r²SCAN": 267.4, "PBEsol": 142.3, "LDA": 127.8, "HSE06": 230.2}, {"member": "Ga0.75Sc0.25N", "r²SCAN+rVV10": 349.0, "r²SCAN": 398.1, "PBEsol": 321.6, "LDA": 316.5, "HSE06": 407.3}], "agreement": {"margin": 2.0, "all methods": {"on_each_member's_sign": {"agree": 4, "disagree": 0}, "on_each_pair's_order": {"agree": 6, "disagree": 0}}, "r²SCAN against r²SCAN+rVV10": {"on_each_member's_sign": {"agree": 4, "disagree": 0}, "on_each_pair's_order": {"agree": 6, "disagree": 0}, "mean_difference": 44.1, "mean_absolute_difference_as_percent_of_the_mean_size": 19.9, "mean_absolute_difference_in_changes_between_members_as_percent_of_their_mean_size": 3.1}, "PBEsol against r²SCAN+rVV10": {"on_each_member's_sign": {"agree": 4, "disagree": 0}, "on_each_pair's_order": {"agree": 6, "disagree": 0}, "mean_difference": -63.9, "mean_absolute_difference_as_percent_of_the_mean_size": 28.8, "mean_absolute_difference_in_changes_between_members_as_percent_of_their_mean_size": 25.2}, "LDA against r²SCAN+rVV10": {"on_each_member's_sign": {"agree": 4, "disagree": 0}, "on_each_pair's_order": {"agree": 6, "disagree": 0}, "mean_difference": -77.3, "mean_absolute_difference_as_percent_of_the_mean_size": 34.9, "mean_absolute_difference_in_changes_between_members_as_percent_of_their_mean_size": 29.1}, "HSE06 against r²SCAN+rVV10": {"on_each_member's_sign": {"agree": 4, "disagree": 0}, "on_each_pair's_order": {"agree": 6, "disagree": 0}, "mean_difference": 21.5, "mean_absolute_difference_as_percent_of_the_mean_size": 9.7, "mean_absolute_difference_in_changes_between_members_as_percent_of_their_mean_size": 23.6}}}, {"quantity": "the wurtzite phase's gap, in eV", "methods_and_checks": ["DFT, from structures that the learned potential PET-MAD proposed. Each semilocal functional has its own relaxations, and any other method is a single point on those of r²SCAN+rVV10. The gap counts a defect's level. The nearest checks against measurements follow. The HSE06 gap, against AlScN, AlBN, AlYN and ZnMgO films: 12% off on 13 values (mark 10%); the changes are 39% off; 7 of 8 go the right way. This missed our marks."], "members": [{"member": "Al0.75Sc0.25N", "r²SCAN+rVV10": 3.54, "r²SCAN": 3.57, "PBEsol": 3.09, "LDA": 3.05, "HSE06": 4.38}, {"member": "Al0.67Sc0.33N", "r²SCAN+rVV10": 3.39, "r²SCAN": 3.42, "PBEsol": 2.91, "LDA": 2.84, "HSE06": 4.23}, {"member": "Al0.83Sc0.17N", "r²SCAN+rVV10": 3.68, "r²SCAN": 3.7, "PBEsol": 3.17, "LDA": 3.23, "HSE06": 4.47}, {"member": "Ga0.75Sc0.25N", "r²SCAN+rVV10": 2.63, "r²SCAN": 2.65, "PBEsol": 2.21, "LDA": 2.36, "HSE06": 3.41}], "agreement": {"margin": 0.03, "all methods": {"on_each_member's_sign": {"agree": 4, "disagree": 0}, "on_each_pair's_order": {"agree": 6, "disagree": 0}}, "r²SCAN against r²SCAN+rVV10": {"on_each_member's_sign": {"agree": 4, "disagree": 0}, "on_each_pair's_order": {"agree": 6, "disagree": 0}, "mean_difference": 0.025, "mean_absolute_difference_as_percent_of_the_mean_size": 0.8, "mean_absolute_difference_in_changes_between_members_as_percent_of_their_mean_size": 1.2}, "PBEsol against r²SCAN+rVV10": {"on_each_member's_sign": {"agree": 4, "disagree": 0}, "on_each_pair's_order": {"agree": 6, "disagree": 0}, "mean_difference": -0.465, "mean_absolute_difference_as_percent_of_the_mean_size": 14.0, "mean_absolute_difference_in_changes_between_members_as_percent_of_their_mean_size": 9.1}, "LDA against r²SCAN+rVV10": {"on_each_member's_sign": {"agree": 4, "disagree": 0}, "on_each_pair's_order": {"agree": 6, "disagree": 0}, "mean_difference": -0.44, "mean_absolute_difference_as_percent_of_the_mean_size": 13.3, "mean_absolute_difference_in_changes_between_members_as_percent_of_their_mean_size": 26.7}, "HSE06 against r²SCAN+rVV10": {"on_each_member's_sign": {"agree": 4, "disagree": 0}, "on_each_pair's_order": {"agree": 6, "disagree": 0}, "mean_difference": 0.812, "mean_absolute_difference_as_percent_of_the_mean_size": 24.5, "mean_absolute_difference_in_changes_between_members_as_percent_of_their_mean_size": 7.0}}}, {"quantity": "the barrier to uniform reversal by the layered hexagonal structure, in meV per formula unit", "methods_and_checks": ["DFT, from structures that the learned potential PET-MAD proposed. Each semilocal functional has its own relaxations, and any other method is a single point on those of r²SCAN+rVV10. A barrier is its top over the starting state, so it leaves out the larger climb from any lower structure on the way. Barriers have no measured values. The nearest checks against measurements follow, for r²SCAN+rVV10. The steepest slope of a uniform reversal's energy against its polarisation, in stress-free cells, against alloy films' coercive fields: 4.0 times as large on 9 values (mark 50%). This missed our marks. In clamped AlScN it's 6 times. Films switch by nuclei and moving walls. That slope's relative changes, against those of coercive fields: the changes are 39% off; 12 of 14 go the right way. This met our marks."], "members": [{"member": "Al0.75Sc0.25N", "r²SCAN+rVV10": 116.5, "r²SCAN": 125.5, "PBEsol": 80.1, "LDA": 75.7, "HSE06": 112.9}, {"member": "Al0.67Sc0.33N", "r²SCAN+rVV10": 93.0, "r²SCAN": 101.9, "PBEsol": 59.9, "LDA": 54.9, "HSE06": 90.0}, {"member": "Al0.83Sc0.17N", "r²SCAN+rVV10": 143.2, "r²SCAN": 152.6, "PBEsol": 104.7, "LDA": 101.1, "HSE06": 139.0}, {"member": "Ga0.75Sc0.25N", "r²SCAN+rVV10": 188.6, "r²SCAN": 198.1, "PBEsol": 167.0, "LDA": 168.3, "HSE06": 194.9}], "agreement": {"margin": 2.0, "all methods": {"on_each_member's_sign": {"agree": 4, "disagree": 0}, "on_each_pair's_order": {"agree": 6, "disagree": 0}}, "r²SCAN against r²SCAN+rVV10": {"on_each_member's_sign": {"agree": 4, "disagree": 0}, "on_each_pair's_order": {"agree": 6, "disagree": 0}, "mean_difference": 9.2, "mean_absolute_difference_as_percent_of_the_mean_size": 6.8, "mean_absolute_difference_in_changes_between_members_as_percent_of_their_mean_size": 0.7}, "PBEsol against r²SCAN+rVV10": {"on_each_member's_sign": {"agree": 4, "disagree": 0}, "on_each_pair's_order": {"agree": 6, "disagree": 0}, "mean_difference": -32.4, "mean_absolute_difference_as_percent_of_the_mean_size": 23.9, "mean_absolute_difference_in_changes_between_members_as_percent_of_their_mean_size": 17.2}, "LDA against r²SCAN+rVV10": {"on_each_member's_sign": {"agree": 4, "disagree": 0}, "on_each_pair's_order": {"agree": 6, "disagree": 0}, "mean_difference": -35.3, "mean_absolute_difference_as_percent_of_the_mean_size": 26.1, "mean_absolute_difference_in_changes_between_members_as_percent_of_their_mean_size": 21.7}, "HSE06 against r²SCAN+rVV10": {"on_each_member's_sign": {"agree": 4, "disagree": 0}, "on_each_pair's_order": {"agree": 6, "disagree": 0}, "mean_difference": -1.12, "mean_absolute_difference_as_percent_of_the_mean_size": 3.2, "mean_absolute_difference_in_changes_between_members_as_percent_of_their_mean_size": 10.2}}}, {"quantity": "the barrier on the lowest free path found, in meV per formula unit", "methods_and_checks": ["DFT, from structures that the learned potential PET-MAD proposed. Each semilocal functional has its own relaxations, and any other method is a single point on those of r²SCAN+rVV10. A barrier is its top over the starting state, so it leaves out the larger climb from any lower structure on the way. On a free path the rows of atoms needn't reverse in step, so its barrier depends on the cell's size. The main method is r²SCAN+rVV10. The other methods have only the saddle that is highest in the main one. Barriers have no measured values. The nearest checks against measurements follow, for r²SCAN+rVV10. The steepest slope of a uniform reversal's energy against its polarisation, in stress-free cells, against alloy films' coercive fields: 4.0 times as large on 9 values (mark 50%). This missed our marks. In clamped AlScN it's 6 times. Films switch by nuclei and moving walls. That slope's relative changes, against those of coercive fields: the changes are 39% off; 12 of 14 go the right way. This met our marks."], "members": [{"member": "Al0.75Sc0.25N", "r²SCAN+rVV10": 51.6, "r²SCAN": 48.9, "PBEsol": 49.0, "LDA": 50.7, "HSE06": 48.1}, {"member": "Al0.67Sc0.33N", "r²SCAN+rVV10": 52.0, "r²SCAN": 51.6, "PBEsol": 45.5, "LDA": 44.5, "HSE06": 49.7}, {"member": "Al0.83Sc0.17N", "r²SCAN+rVV10": 44.5, "r²SCAN": 42.6, "PBEsol": 42.2, "LDA": 43.8, "HSE06": 41.8}, {"member": "Ga0.75Sc0.25N", "r²SCAN+rVV10": 69.7, "r²SCAN": 65.7, "PBEsol": 64.4, "LDA": 68.5, "HSE06": 63.4}], "agreement": {"margin": 2.0, "all methods": {"on_each_member's_sign": {"agree": 4, "disagree": 0}, "on_each_pair's_order": {"agree": 4, "disagree": 1, "too_close_to_tell": 1}}, "r²SCAN against r²SCAN+rVV10": {"on_each_member's_sign": {"agree": 4, "disagree": 0}, "on_each_pair's_order": {"agree": 5, "disagree": 0, "too_close_to_tell": 1}, "mean_difference": -2.25, "mean_absolute_difference_as_percent_of_the_mean_size": 4.1, "mean_absolute_difference_in_changes_between_members_as_percent_of_their_mean_size": 15.3}, "PBEsol against r²SCAN+rVV10": {"on_each_member's_sign": {"agree": 4, "disagree": 0}, "on_each_pair's_order": {"agree": 5, "disagree": 0, "too_close_to_tell": 1}, "mean_difference": -4.17, "mean_absolute_difference_as_percent_of_the_mean_size": 7.7, "mean_absolute_difference_in_changes_between_members_as_percent_of_their_mean_size": 20.1}, "LDA against r²SCAN+rVV10": {"on_each_member's_sign": {"agree": 4, "disagree": 0}, "on_each_pair's_order": {"agree": 4, "disagree": 0, "too_close_to_tell": 2}, "mean_difference": -2.58, "mean_absolute_difference_as_percent_of_the_mean_size": 4.7, "mean_absolute_difference_in_changes_between_members_as_percent_of_their_mean_size": 27.2}, "HSE06 against r²SCAN+rVV10": {"on_each_member's_sign": {"agree": 4, "disagree": 0}, "on_each_pair's_order": {"agree": 5, "disagree": 0, "too_close_to_tell": 1}, "mean_difference": -3.7, "mean_absolute_difference_as_percent_of_the_mean_size": 6.8, "mean_absolute_difference_in_changes_between_members_as_percent_of_their_mean_size": 16.8}}}, {"quantity": "the polarisation that reverses by the layered hexagonal structure, in μC/cm²", "methods_and_checks": ["DFT, from structures that the learned potential PET-MAD proposed. Each semilocal functional has its own relaxations, and any other method is a single point on those of r²SCAN+rVV10. The nearest checks against measurements follow, for r²SCAN+rVV10. The polarisation, against the remanent one of AlScN, AlBN, AlYN, AlGdN, GaScN and ZnMgO films: 7% off on 15 values (mark 10%); the changes are 37% off; 6 of 6 go the right way. This met our marks."], "members": [{"member": "Al0.75Sc0.25N", "r²SCAN+rVV10": 103.1, "r²SCAN": 103.9, "PBEsol": 101.1, "LDA": 101.4}, {"member": "Al0.67Sc0.33N", "r²SCAN+rVV10": 94.3, "r²SCAN": 95.9, "PBEsol": 91.4, "LDA": 90.5}, {"member": "Al0.83Sc0.17N", "r²SCAN+rVV10": 110.5, "r²SCAN": 110.9, "PBEsol": 109.1, "LDA": 110.1}, {"member": "Ga0.75Sc0.25N", "r²SCAN+rVV10": 106.8, "r²SCAN": 107.3, "PBEsol": 106.9, "LDA": 108.1}], "agreement": {"margin": 0.3, "all methods": {"on_each_member's_sign": {"agree": 4, "disagree": 0}, "on_each_pair's_order": {"agree": 6, "disagree": 0}}, "r²SCAN against r²SCAN+rVV10": {"on_each_member's_sign": {"agree": 4, "disagree": 0}, "on_each_pair's_order": {"agree": 6, "disagree": 0}, "mean_difference": 0.825, "mean_absolute_difference_as_percent_of_the_mean_size": 0.8, "mean_absolute_difference_in_changes_between_members_as_percent_of_their_mean_size": 7.5}, "PBEsol against r²SCAN+rVV10": {"on_each_member's_sign": {"agree": 4, "disagree": 0}, "on_each_pair's_order": {"agree": 6, "disagree": 0}, "mean_difference": -1.55, "mean_absolute_difference_as_percent_of_the_mean_size": 1.5, "mean_absolute_difference_in_changes_between_members_as_percent_of_their_mean_size": 18.4}, "LDA against r²SCAN+rVV10": {"on_each_member's_sign": {"agree": 4, "disagree": 0}, "on_each_pair's_order": {"agree": 6, "disagree": 0}, "mean_difference": -1.15, "mean_absolute_difference_as_percent_of_the_mean_size": 1.7, "mean_absolute_difference_in_changes_between_members_as_percent_of_their_mean_size": 31.7}}}]}